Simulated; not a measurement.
{"property": "adsorption energy", "adsorbate": "Si2H6", "adsorbate_name": "disilane", "adsorbate_formula": "H6Si2", "surface": "amorphous SiO₂ with 4.1 OH per nm²", "series": ["Adsorption of Si2H6 on hydroxylated amorphous oxides, changing the oxide", "Adsorption of Si2H6 on hydroxylated SiO₂, changing its form and face", "Adsorption of Si2H6 on the metals, nitrides and oxides that meet in selective deposition, changing the surface", "Adsorption of Si2H6 on amorphous SiO₂, changing how the surface is ended"], "definition": "The energy of the slab with one adsorbate, less those of the relaxed clean slab and the free adsorbate, so that a negative one means binding. It has no zero-point, thermal or spin–orbit term.", "method": "Plane-wave PAW DFT, with a dipole correction and Gaussian smearing of 0.01 eV, extrapolated to none. r²SCAN+rVV10 relaxed the slabs at a cutoff of 570 eV with the Γ point. rev-vdW-DF2, RPBE-D3, HSE06-D3 and ωB97M-V are self-consistent single points on those structures, at 510 eV (570 for ωB97M-V). D3 is the dftd3 library's, with zero damping for RPBE and Becke–Johnson damping for HSE06. The free adsorbate is in a box, at Γ. The DFT code's cutoffs are the middle of a smooth edge, and its single points have its search for lower electronic states. The slab's runs have no spin, and that with the adsorbate was tested for a magnetic state.", "slab": "The slab was cut from a glass that the learned potential PET-MAD-S 1.6 quenched from the melt, and that r²SCAN+rVV10 relaxed to zero stress. Its lower part is held, and the cut bonds there are capped with H or OH. That potential chose which silanols to condense, and annealed the top, and r²SCAN+rVV10 then chose among several forms. Its cell has 60 O, 29 Si and 12 H, and one adsorbate on one side, which is 0.69 per nm².", "search": "The learned potential PET-MAD with D3 proposed poses from 80 starts and 48 further moves. DFT took a few steps in 10 trials, and went on to relax 4. The search was for the whole molecule, and didn't look for its reactions, whose products may lie much lower. Starts were put in contact, so a barrier may lie between the gas and a structure here.", "known_errors": "Against 14 measured energies of small molecules on hydroxylated silica, r²SCAN+rVV10 failed our check. It missed them by 0.51 eV on average (95% of their mean), mostly binding too strongly, and changes between like cases by 0.30 eV (326%). The other methods' errors in the energies were 83% in rev-vdW-DF2, 78% in RPBE-D3, 101% in HSE06-D3 and 93% in ωB97M-V. All but one of those cases set a powder against the best site of a small patch of glass, which has deep hollows and strained Si. They leave out additions across a Si–O bond, by a rule made after the first results. On quartz, the one crystal, r²SCAN+rVV10's error was 5%. None of those adsorbates had Si. In 76 adsorptions of molecules on silicon and, less often, its oxide and nitride, mostly weak ones, the mean differences from our values corrected to CCSD(T) were 8% (0.05 eV) for r²SCAN+rVV10, 10% for rev-vdW-DF2, 12% for ωB97M-V, 15% for RPBE-D3 and 17% for HSE06-D3. In 70 random cases, two searches that were at least as thorough as this one differed by over 0.05 eV in five (by up to 1.2 eV, or about 50%), and in a sixth only one of them found a minimum with the molecule whole. So a lower structure is missed in a few per cent or more. In 25 cases, 1.3 to 2 times the area moved the energy by 0.02 eV on average (1%), and 0.19 at most. In 27 cases on nine crystalline faces, a slab half as thick again moved it by 0.01 eV on average (1%) and 0.08 at most, but on rutile TiO₂(110) the thickness moved it by up to 0.3 eV (12%). ", "notes": ["This is one patch of 1.5 nm² of one glass, whose sites differ from each other and from other patches'. It has strained small rings, and hollows about 5 Å deep.", "The energies here count from a higher, metastable form."], "adsorption_energy_eV": {"r²SCAN+rVV10": -0.51, "rev-vdW-DF2": -0.51, "RPBE-D3": -0.51, "HSE06-D3": -0.66, "ωB97M-V": -0.56}, "agreement": "The 5 functionals agree on the sign. They span 0.15 eV, or 29% of r²SCAN+rVV10's value.", "log10_of_the_desorption_rate_per_s": {"about": "Only an estimate, which takes the binding energy for the barrier. Its prefactor of 1e15 per second is assumed, and could be off by two or three powers of ten. Each 0.1 eV of error in the energy is about another, and r²SCAN+rVV10 mostly binds too strongly, so the true rate is probably higher, and may lie outside the range. A reaction may come first.", "150 °C": {"r²SCAN+rVV10": 9, "range_over_the_functionals": [7, 9]}, "300 °C": {"r²SCAN+rVV10": 11, "range_over_the_functionals": [9, 11]}}, "in_r²SCAN+rVV10": {"geometry": {"about": "A bond here is a distance within 0.4 Å of the sum of two covalent radii, or 0.3 Å with H.", "binding": "No atom of it is within bonding distance of the surface, and it has no ordinary hydrogen bond.", "pair_that_comes_nearest_to_a_bond_ang": {"adsorbate H to surface H": 1.79}, "height_of_its_lowest_Si_over_the_outermost_O_ang": -0.69, "its_most_changed_bonds_free_and_adsorbed_ang": {"Si–H": [[1.485, 1.494], [1.485, 1.48], [1.485, 1.484], [1.485, 1.484]], "Si–Si": [[2.335, 2.342]]}, "largest_move_in_the_slab_but_for_H_ang": {"O": 0.03}, "shortest_distance_to_its_periodic_images_ang": 7.96}, "parts_of_the_energy_eV": {"straining_the_slab": 0.01, "straining_the_adsorbate": 0.02, "joining_the_two_in_those_shapes": -0.54}, "rVV10's_term_within_the_whole_eV": -0.3, "bader_charges_e": {"warning": "Some basins in these runs were ill defined or lay off the nuclei, so these charges are less sure than usual.", "net_on_the_adsorbate's_atoms": 0.04}, "dipole_of_the_free_adsorbate_debye": 0.0, "shift_of_the_vacuum_level_on_adsorption_eV": -0.01, "structure": {"about": "In Å, from the slab's nearest atom, with z along the outward normal.", "cell_ang": [[12.048, 0.0, 0.0], [-0.184, 12.041, 0.0], [0.0, 0.0, 32.0]], "adsorbate": ["Si 4.61 0.75 -0.44", "H 5.82 0.33 0.29", "H 4.91 0.91 -1.88", "H 4.11 2.04 0.12", "Si 3.01 -0.93 -0.12", "H 2.91 -1.30 1.32", "H 3.29 -2.15 -0.91", "H 1.65 -0.46 -0.52"], "nearest_atoms_of_the_slab": ["H 0.00 0.00 0.00", "H 7.76 -1.03 0.14", "O -0.76 0.59 -0.09", "O 8.56 0.39 -0.30", "O 1.91 -0.15 -3.31", "O 7.52 -1.97 0.25", "O 4.33 2.30 -4.36", "O 7.32 2.68 -0.57", "O 2.17 2.44 -2.22", "O 2.15 -2.81 -3.71", "Si 1.38 1.39 -3.19", "O 6.60 3.27 -3.44", "O -0.13 1.40 -2.58", "Si 8.44 1.74 -1.20", "Si -0.65 1.87 -1.09", "O 8.14 1.32 -2.76", "O 2.48 4.77 -1.05", "O 3.15 -5.15 -2.66", "Si 5.16 3.67 -4.02", "Si 1.38 3.72 -1.56", "H 7.24 3.62 -0.80", "O 6.43 -4.00 -0.98", "H 9.47 0.21 -0.01", "O 0.36 3.02 -0.50", "O 7.33 -1.97 -2.41", "Si 2.21 -4.45 -3.79", "Si 1.50 -1.42 -4.27", "Si 7.85 2.36 -3.97"]}}, "orbital_levels_from_the_vacuum_eV": {"about": "A thin slab's edges differ from a thick crystal's, and may be those of either face. An empty level within 1.2 eV of the vacuum is left out.", "r²SCAN+rVV10": {"clean_slab_over_the_whole_zone": {"highest_filled": -8.15, "lowest_empty": -1.94}, "free_adsorbate": {"highest_filled": -7.5}, "with_the_adsorbate_on_the_mesh": {"highest_filled": -7.52, "lowest_empty": -1.89, "shares_of_those_on_the_adsorbate": [0.94, 0.04]}}, "HSE06": {"clean_slab_over_the_whole_zone": {"highest_filled": -9.09, "lowest_empty": -1.75}, "free_adsorbate": {"highest_filled": -8.0}, "with_the_adsorbate_on_the_mesh": {"highest_filled": -7.98, "lowest_empty": -1.68, "shares_of_those_on_the_adsorbate": [0.96, 0.04]}}}, "runs_below": "They are those on the slab with its adsorbate, and any that ran out of memory. The references' had like inputs, and are left out with their warnings. The first steps were stopped after six on purpose, which the DFT code can call a failure.", "run_times": ["search for poses with the learned potential PET-MAD-S 1.6.0 and D3 (109 atoms): 1,600 s on 16 vCPUs (AMD EPYC).", "r²SCAN+rVV10 first steps from several poses in the DFT code, 3 runs (109 atoms): 161 to 362 s each on 8 vCPUs (AMD EPYC).", "r²SCAN+rVV10 relaxation, 4 runs (109 atoms): 100 to 162 s each on 8 vCPUs (AMD EPYC).", "r²SCAN+rVV10 single point, 2 runs (109 atoms): 159 to 224 s each on 8 vCPUs (AMD EPYC).", "rev-vdW-DF2 and RPBE single points (109 atoms): 27 s on 8 vCPUs (AMD EPYC).", "HSE06 single point (109 atoms): 14 s on one H200.", "ωB97M-V single point (109 atoms): 23 s on one H200."]}